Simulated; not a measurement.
{"formula": "BiMnO(PO4)", "space_group": "P2_1/c", "property": "surface energy and band edges", "of": {"face": "(0 1 0)", "termination": "O, with O at 1.15 Å beneath it as cut"}, "method": {"name": "r²SCAN+U (U = 1.7 eV on Mn) on a slab, with HSE06 for the band edges that are marked so", "program": "dft", "known_error": "Magnets with a gap are untested, and on ten faces of other crystals ionisation energies were on average 0.8 eV too low in r²SCAN and 0.4 eV off in HSE06, and up to 1.7 and 1.1 too low. No slab in those tests had a U."}, "notes": ["The slab was started in the crystal's magnetic order, and no other was tried at the face.", "The band edges are the crystal's own, and leave out the face's states in the gap.", "The moments are sizes, for each element's outermost atoms, however deep those lie. Each is within a sphere whose radius is about 0.4 of its atom's shortest bond, so a change in that bond at the face changes the value by that alone.", "The cut isn't flat, but goes round some atoms.", "With a U, the d or f electrons at a face may have several states, and no other was sought.", "The slab is bare and stoichiometric. A learned potential (PET-OMat) chose its cut and starting positions, from which r²SCAN+U relaxed it, with its middle held. A reconstruction may have been missed.", "The remaining notes are on the crystal's structure and ground state.", "In our tests on oxides of divalent Mn or Ni, the gap in r²SCAN with a U was mostly too narrow, by up to 1.8 eV.", "With spin–orbit coupling a gap in r²SCAN+U is usually too narrow, so it needn't be nearer the real one than the gap without.", "r²SCAN+U can choose the wrong magnetic order, or give one to a crystal that really has none."], "caution": "The crystal's structure or ground state is in some doubt; see the notes after the results.", "values": {"surface_energy_J_per_m2": 0.78, "ionisation_energy_eV": 6.7, "electron_affinity_eV": 3.46, "ionisation_energy_hse06_eV": 7.36, "electron_affinity_hse06_eV": 3.22, "gap_at_face_eV": 2.75, "empty_surface_states_below_conduction_bottom_eV": 0.49, "tensile_surface_stress_averaged_over_directions_N_per_m": 0.6, "outer_atoms_move_out_from_slab_middle_A": {"O": -0.45}, "moment_within_spheres_of_topmost_atoms_μB": {"Mn": 4.13}, "their_moment_within_spheres_in_the_crystal_μB": {"Mn": 4.21}}, "structure": {"cell": {"a": 5.37, "b": 11.371, "c": 7.634, "beta": 112.29}, "sites": [["Bi", "4e", 0.0643, 0.0969, 0.1861], ["Mn", "4e", 0.4432, 0.0896, 0.8119], ["P", "4e", 0.1867, 0.6501, 0.9795], ["O", "4e", 0.1198, 0.172, 0.5991], ["O", "4e", 0.2347, 0.0232, 0.9852], ["O", "4e", 0.27, 0.5783, 0.838], ["O", "4e", 0.2709, 0.5823, 0.1677], ["O", "4e", 0.3179, 0.727, 0.5078]], "relaxed_in": "r²SCAN+U (U = 1.7 eV on Mn)", "starting_structure": "a measured one from the Crystallography Open Database", "slab": {"atoms": 128, "thickness_A": 22.7, "surface_cell": {"a": 7.63, "b": 10.56, "gamma": 109.7}}}, "ground_state": {"method": "r²SCAN+U", "program": "dft", "energy_above_hull_meV_per_atom": 0, "magnetic_order": "antiferromagnetic"}, "notes_on_the_results": {"notes": ["The cut breaks 5.3 Bi–O (2.51 Å) and 5.3 Mn–O (2.15 Å) bonds per nm², besides 5.3 Bi–O (2.75 Å) contacts, for the two new faces together.", "The values leave out spin–orbit coupling, which takes the crystal's gap from 3.24 to 2.70 eV, and can move both band edges.", "The remaining notes are on the crystal's structure and ground state.", "The ground state's band edges weren't searched for again with spin–orbit coupling, so its gap with that may be too wide."]}, "run_times": {"this_property": ["The learned potential PET-OMat, first guess at the structure, which DFT may not use (64 atoms): 12 s on 4 vCPUs (Intel Xeon).", "The learned potential PET-OMat, screening and relaxations of candidate slabs, 5 runs: from 12 s (at most 96 atoms) to 33 min (at most 200 atoms, 12 faces) on 16 vCPUs (AMD EPYC), summing to 48 min.", "r²SCAN+U relaxation in a fixed cell, 4 runs (spin-polarised, cell with vacuum): from 70 s (64 atoms, 6 k-points, 8 steps) to 7.5 min (128 atoms, 4 k-points, 12 steps) on 16 vCPUs (AMD EPYC), summing to 19 min.", "r²SCAN+U relaxation in a fixed cell (256 atoms, 4 k-points, spin-polarised, cell with vacuum, 6 steps): 5.7 min on 32 vCPUs (AMD EPYC).", "r²SCAN+U single point, 10 runs (spin-polarised): from 20 s (64 atoms, 18 k-points) to 5.6 min (256 atoms, 4 k-points, cell with vacuum) on 16 vCPUs (AMD EPYC), summing to 18 min.", "r²SCAN+U single point with band energies, 4 runs (spin-polarised): from 19 s (64 atoms, 12 k-points, bands at 1 k-point) to 18 min (256 atoms, 4 k-points, bands at 14 k-points, cell with vacuum) on 16 vCPUs (AMD EPYC), summing to 25 min.", "HSE06 single point with band energies (64 atoms, 6 k-points, bands at 2 k-points, spin-polarised): 77 s on 32 vCPUs (AMD EPYC).", "HSE06 single point, 2 runs (spin-polarised, cell with vacuum): 2.8 min (64 atoms, 4 k-points) and 18 min (192 atoms, 2 k-points) on 16 vCPUs (AMD EPYC).", "Together these used 39 vCPU-hours.", "These runs were for 3 cuts of its faces together."]}}